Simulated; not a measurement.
{"formula": "LaIr2Si2", "space_group": "P4/nmm", "property": "vacancy", "of": {"defect": "Ir vacancy", "site": ["Ir", "2c", 0.25, 0.25, 0.6263], "charge": 0}, "method": {"name": "r²SCAN supercell, relaxed in a fixed cell", "program": "dft", "known_error": "In 25 pure metals the vacancy's energy was 0.3 eV from the measured one on average and up to 1.1 eV off; no alloy or metallic compound was checked, and of magnetic compounds only two oxides, whose O vacancies were 0.3 and 0.9 eV too high."}, "notes": ["It is in a supercell of 50 atoms that repeats every 9.4 Å.", "In the compound the chemical potential of Ir is at most its element's, and wherever it is lower, the vacancy costs less by as much.", "An element's sites are numbered in the order in which the structure lists them.", "The values leave out spin–orbit coupling.", "The remaining notes are on the crystal's structure and ground state.", "A real form can lie above another if it is made at high pressure or temperature. DFT can also misrank two forms, as r²SCAN puts rutile above anatase, and hcp Co above bcc."], "values": {"formation_energy_with_its_atom_put_in_its_element_eV": 2.32, "the_same_with_no_atom_moved_eV": 2.78, "element_as": "fcc Ir (space group Fm-3m)", "change_of_net_moment_muB": 0.0}, "structure": {"origin_choice": 2, "cell": {"a": 4.202, "c": 9.97}, "sites": [["La", "2c", 0.25, 0.25, 0.2565], ["Ir", "2a", 0.75, 0.25, 0], ["Ir", "2c", 0.25, 0.25, 0.6263], ["Si", "2b", 0.75, 0.25, 0.5], ["Si", "2c", 0.25, 0.25, 0.873]], "relaxed_in": "r²SCAN", "starting_structure": "a calculated one from the Materials Project"}, "ground_state": {"method": "r²SCAN", "program": "dft", "energy_above_hull_meV_per_atom": 22, "magnetic_order": "none"}, "notes_on_the_results": {"notes": ["Of the sites that DFT relaxed, the cheapest is Ir2.", "Relaxing moves the nearest atoms: 5 Si by 0.22 Å outwards on average.", "A learned potential (PET-OMat) gave DFT its first guesses, and found no other low minimum by pushing the atoms around this vacancy. Also relaxed: Ir1, 0.19 eV higher (its largest move is Si's 0.13 Å).", "The remaining notes are on the crystal's structure and ground state.", "The crystal lies 22 meV per atom above another structure of this formula, a measured one (COD 1539359) in space group I4/mmm."]}, "run_times": {"this_property": ["The learned potential PET-OMat, relaxations of a supercell with a vacancy (49 atoms, 2 defect positions): 43 s on 16 vCPUs (AMD EPYC).", "r²SCAN relaxation in a fixed cell, 3 runs (18 k-points): from 45 s (49 atoms, 6 steps) to 48 s (50 atoms, 5 steps) on 16 vCPUs (AMD EPYC), summing to 2.3 min.", "r²SCAN single point, 8 runs (49 atoms): from 22 s (18 k-points) to 3.8 min (180 k-points) on 16 vCPUs (AMD EPYC), summing to 12 min.", "r²SCAN single point, 2 runs (10 atoms): 14 s (90 k-points) and 64 s (900 k-points) on 4 vCPUs (AMD EPYC).", "Together these used 4.1 vCPU-hours.", "Its runs, timed or not, include those on the perfect crystal, but not any shared ones behind its element's energy."]}}